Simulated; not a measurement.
{"step": "Rh(C2H4)(PF3)2* → Rh(PF3)2* + C2H4*", "face": "Rh(111)", "about": "Part of a network of reactions for the thermal atomic layer deposition of Rh on itself. The slab was cut from the crystal at rev-vdW-DF2's lattice (a = 3.811 Å), and is 6.6 Å thick, with its lowest 50% of atoms held. In rev-vdW-DF2's tests of this slab with Cl, CO and an adatom, a finer k-mesh than the energies' moved an energy of adsorption by up to 0.01 eV (0.6%), a wider cell (where the site was the same) by 0.04 eV (2.1%), and more held layers by 0.06 eV (3.0%), where the percentages are of those energies' mean size. The clean slab has no moment in rev-vdW-DF2, but r²SCAN+rVV10 has a magnetic state that is 3 meV an atom lower, which isn't used.", "method": "Plane-wave PAW DFT in our DFT code. rev-vdW-DF2 made the structures and vibrations, from starts that learned potentials proposed, and r²SCAN+rVV10, optB88-vdW and RPBE are single points on those structures. optB88-vdW is close kin to rev-vdW-DF2, so their agreement shows little, and RPBE has no dispersion, so it binds large fragments too weakly. A star marks what is adsorbed. Each fragment is alone in its cell on a clean face, where a film that grows is crowded and rough. Energies are electronic, with no zero-point energy unless they say so. The slab is Rh100, with its lowest 50 atoms held, in a cell of 1.57 nm² by 25 Å, with a dipole correction. Its k-mesh is 2×2 shifted for structures and 3×3 for energies, which are extrapolated from a Gaussian smearing of 0.2 eV. Each energy had a search for lower electronic states. rev-vdW-DF2's also tested for a magnet, and the other methods have spin only where it found one. Wavenumbers are with the slab held still, so by the reduced mass the stretch of a bond to one of its atoms is too low, by up to about half where that atom is much the lighter. Reactants and products are each at their lowest found, and apart, from runs that aren't among those timed here. Atoms count as bonded within 1.22 times the sum of their covalent radii plus 0.1 Å, and hollows of different stacking aren't told apart.", "search": "The learned potential PET-MAD began 32 scans, and refined the lowest, which it also tried at 24 other places. Another learned potential climbed from 32 copies of the lowest tops. DFT tried 3 of the lowest paths, and a lower one may exist. Moves between sites and conformers are taken to be faster than the step. One calculator jumped between all these structures, which is the likely cause of any warning on its trajectory's energy.", "known_errors": ["Against 15 barriers of small molecules on Ru, Rh, Ir and NiAl, derived from measurements (three are those of functionals that match molecular beams, one of them RPBE), the mean absolute error was 0.41 eV (46% of the mean size) in rev-vdW-DF2, 0.50 (55%) in r²SCAN+rVV10, 0.35 (39%) in optB88-vdW and 0.16 (18%) in RPBE. On average rev-vdW-DF2 put the 7 from the gas 0.56 eV (77%) too low, the 5 splittings on the surface 0.29 eV (31%) too low and the 3 recombinations 0.28 eV (22%) too high. In rev-vdW-DF2, 29 differences between them of over 0.2 eV (0.87 on average) were 58% off, and 86% had the right sign. So rev-vdW-DF2 missed our pass mark (0.2 eV and 25%, with differences under 50% off and 85% right in sign). RPBE met it. Trends between faces are barely tested. No measured case had a halogen, a precursor or a large ligand, or was on Mo or a silicide.", "In all 26 whole reactions that were checked against tabulated enthalpies (of metal halides, carbonyls and RuO₄), all four methods put the way from the gaseous precursor to the film too far uphill, by a mean 1.6 to 1.9 eV a molecule (47% to 57% of the mean size). Their spread doesn't show this error, and how it's shared among the steps is unknown.", "A random 162 steps were searched again on PET-MAD alone, about three times as hard and from another seed. In rev-vdW-DF2 its top was over 0.1 eV lower (about 14% of a typical barrier) in 24, and that much higher in 11. Only 10 of the lower ones were converged saddles that lead to the products, and those were at most 0.5 eV lower.", "As a test of the program alone, VASP made r²SCAN+rVV10 single points on the same structures for 1099 steps of smaller fragments without spin. Its barriers differed from our DFT code's by a mean 0.004 eV (0.6% of their mean size), and by at most 0.03."], "outcome": "The top is a saddle that was converged on DFT's forces, with a negative curvature along its mode. DFT relaxations from its two sides gave the structures before and after it. Those could stop at 0.05 eV/Å, so either may be a shelf and no true minimum.", "top_above_the_reactants_eV": {"r²SCAN+rVV10": 0.78, "optB88-vdW": 0.48, "RPBE": 0.28}, "reaction_energy_eV": {"rev-vdW-DF2": -0.01, "r²SCAN+rVV10": 0.18, "optB88-vdW": -0.03, "RPBE": -0.38, "range": "0.56 eV, 373% of their mean size (0.21 eV without RPBE)", "signs": "differ, but only by RPBE's"}, "rates": {"about": "By transition-state theory, at kT/h over the highest in free energy of the top and the two sides, with no tunnelling, diffusion or count of equivalent paths. Where two fragments meet, a constant is per site, and is to be multiplied by both coverages. The adsorbate's atoms vibrate harmonically on a rigid slab, with imaginary modes and those under 50 cm⁻¹ raised to that, which understates the entropy of what is loosely bound.", "°C": [200, 300, 400], "forward": {"rev-vdW-DF2_zero_point_change_to_the_top_eV": -0.04, "rev-vdW-DF2_prefactor_over_the_top_at_300_°C_per_s": "1.9e+13", "log10_rate_constant_per_s": {"rev-vdW-DF2": [8.1, 9.0, 9.7], "r²SCAN+rVV10": [5.4, 6.8, 7.8], "optB88-vdW": [8.5, 9.4, 10.0], "RPBE": [10.7, 11.2, 11.5], "range": [5.3, 4.4, 3.7], "range_without_RPBE": [3.1, 2.6, 2.2]}}, "backward": {"rev-vdW-DF2_zero_point_change_to_the_top_eV": -0.04, "rev-vdW-DF2_prefactor_over_the_top_at_300_°C_per_s": "1.8e+12", "log10_rate_constant_per_s": {"rev-vdW-DF2": [7.0, 8.0, 8.6], "r²SCAN+rVV10": [6.3, 7.3, 8.1], "optB88-vdW": [7.2, 8.1, 8.7], "RPBE": [5.7, 6.8, 7.7], "range": [1.5, 1.3, 1.0], "range_without_RPBE": [0.9, 0.8, 0.6]}}}, "in_rev-vdW-DF2": {"apart": {"Rh(C2H4)(PF3)2*": "Rh to 3 Rh; P to 1 Rh (×2)", "Rh(PF3)2*": "Rh to 3 Rh", "C2H4*": "C to 1 Rh (×2)"}, "along_the_path": {"before": {"eV_against_the_top_on_the_structures_mesh": -0.22, "parting_Rh1–C2_Å": 2.16, "bonded": "Rh to 3 Rh; C to 1 Rh"}, "top": {"eV_against_the_top_on_the_structures_mesh": 0.0, "parting_Rh1–C2_Å": 2.42, "bonded": "Rh to 4 Rh; C to 1 Rh"}, "after": {"eV_against_the_top_on_the_structures_mesh": -0.48, "parting_Rh1–C2_Å": 3.21, "bonded": "Rh to 3 Rh; C to 1 Rh; C to 3 Rh"}}, "at_the_top": {"bonds_to_the_slab_Å": {"Rh1–Rh(s)": [2.54, 2.56, 2.89, 3.13], "C5–Rh(s)": [2.12]}, "own_bonds_Å": {"Rh1–C2": 2.42, "C2–C5": 1.44, "Rh1–P9": 2.19, "F8–P9": 1.59, "P9–F10": 1.58, "P9–F11": 1.58, "Rh1–P13": 2.19, "F12–P13": 1.58, "P13–F14": 1.59, "P13–F15": 1.58}, "bader_charge_e": -0.11, "bader_charges_e": {"Rh1": -0.05, "C2": -0.11, "C5": -0.11, "F8": -0.8, "P9": 2.4, "F10": -0.79, "F11": -0.81, "F12": -0.81, "P13": 2.4, "F14": -0.8, "F15": -0.79}, "work_function_eV": {"clean": 5.42, "with_it": 5.32}, "d_band_centre_of_the_bonded_atoms_when_clean_eV": -1.77, "largest_move_of_a_slab_atom_Å": 0.29, "wavenumbers_cm-1": "183i 21 25 27 27 41 62 66 72 103 114 130 171 181 192 215 254 262 282 335 343 349 358 396 478 492 537 716 779 793 799 804 807 833 872 913 968 1122 1196 1355 1409 2799 2984 3008 3105", "structure_Å": "Rh1 0.00 0.00 2.10; C2 1.73 -1.51 2.86; H3 1.10 -2.39 3.02; H4 1.79 -0.81 3.70; C5 2.98 -1.77 2.19; H6 3.27 -2.84 2.16; H7 3.83 -1.12 2.45; F8 1.94 2.37 3.30; P9 0.48 1.75 3.32; F10 0.35 1.65 4.89; F11 -0.33 3.10 3.14; F12 -3.03 -0.80 3.10; P13 -1.48 -1.00 3.36; F14 -1.49 -2.59 3.46; F15 -1.50 -0.71 4.91; Rh(s) -0.48 -1.33 -0.02; Rh(s) -1.77 1.04 0.06; Rh(s) 2.22 -1.26 0.28; Rh(s) 0.93 1.10 -0.02"}}, "notes": ["Whatever has over nine atoms other than H is in a wider cell than the rest. Each energy is taken against its own cell's clean slab."], "run_times": ["a search for a fragment's poses with the learned potential PET-MAD (115 atoms): 1,353 s on 16 vCPUs (AMD EPYC).", "a search for a step's saddles with the learned potential PET-MAD (115 atoms): 2,056 s on 16 vCPUs (Intel Xeon).", "rev-vdW-DF2 search for a saddle and its ends in our DFT code, with the learned potential PET-MAD choosing the steps, 2 runs (115 atoms): 3,142 to 3,719 s each on 16 vCPUs (AMD EPYC, Intel Xeon).", "rev-vdW-DF2 relaxation of a slab in our DFT code (100 atoms): 59 s on 16 vCPUs (AMD EPYC).", "rev-vdW-DF2 single point on a slab in our DFT code, with a search for lower electronic states, 3 runs (100 to 115 atoms): 37 to 3,508 s each on 16 vCPUs (AMD EPYC, Intel Xeon).", "r²SCAN+rVV10 single point on a slab in our DFT code, with a search for lower electronic states, 2 runs (100 to 115 atoms): 352 to 697 s each on 16 vCPUs (AMD EPYC, Intel Xeon).", "optB88-vdW single point on a slab in our DFT code, with a search for lower electronic states, 2 runs (100 to 115 atoms): 75 to 271 s each on 16 vCPUs (AMD EPYC, Intel Xeon).", "RPBE single point on a slab in our DFT code, with a search for lower electronic states, 2 runs (100 to 115 atoms): 57 to 95 s each on 16 vCPUs (AMD EPYC).", "searches for saddles and their ends with a learned potential, and not DFT (115 atoms): 10 s on one shared H100.", "rev-vdW-DF2 force constants of an adsorbate by finite differences in our DFT code, 3 runs (115 atoms): 1,031 to 3,532 s each on 16 vCPUs (AMD EPYC, Intel Xeon)."]}